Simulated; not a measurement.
{"formula": "K2P", "space_group": "R-3m", "property": "relaxed structure and formation energy", "method": {"name": "r²SCAN+rVV10", "program": "dft"}, "notes": ["A learned potential took the relaxation's first steps, and DFT finished it. No distortion of lower symmetry was looked for, except any that an order of spins or orbitals brings, so the crystal may be unstable against one.", "The hull is built from a list of measured and predicted phases of these elements, in the same method. Most of those were relaxed by a learned potential and then loosely by DFT, which in a few left the potential's cell as it was.", "A label such as K1 counts that element's sites, in the structure's order.", "The formation energy is relative to bcc K and black P (measured enthalpies usually start from red P or else from white P, which lies higher).", "Our list of phases has no other structure of this formula, so none was compared."], "caution": "Some of these results are doubtful; see the notes after them.", "values": {"formation_energy_eV_per_atom": -0.41, "energy_above_hull_meV_per_atom": 30, "cohesive_energy_eV_per_atom": 2.21, "band_gap_eV": 0.36, "gap_is_direct": false, "least_direct_gap_eV": 0.55, "density_g_per_cm3": 1.99, "volume_Å3_per_atom": 30.37, "magnetic_order": "none", "dimensions_of_bonding": 3, "is_polar": false, "nearest_neighbours_Å": {"P–P": 2.31, "K–P": 3.11}, "neighbours": {"K1": "6 P (3 at 3.22 and 3 at 3.57 Å) and 4 K (1 at 3.28 and 3 at 3.32 Å)", "K2": "4 P (1 at 3.11 and 3 at 3.55 Å) and 4 K (1 at 3.28 and 3 at 3.49 Å) [KP₄ tetrahedron, uneven bonds, angles 101 to 117°]", "P": "1 P at 2.31 Å and 10 K at 3.11 to 3.57 Å"}, "lowest_mixture_of_other_formulas": [{"formula": "K3P", "space_group": "P6_3/mmc", "share_of_atoms": 0.571, "formation_energy_eV_per_atom": -0.36, "structure_is_from": "the Materials Project"}, {"formula": "K5P4", "space_group": "C2/m", "share_of_atoms": 0.429, "formation_energy_eV_per_atom": -0.547, "structure_is_by_analogy": true}], "energy_above_that_mixture_meV_per_atom": 30}, "structure": {"cell": {"a": 5.468, "c": 21.11}, "sites": [["K", "6c", 0, 0, 0.1425], ["K", "6c", 0, 0, 0.298], ["P", "6c", 0, 0, 0.4452]], "relaxed_in": "r²SCAN+rVV10", "before_relaxation": {"source": "a calculated one from the Alexandria database", "space_group": "R-3m", "cell": {"a": 5.576, "c": 21.347}, "sites": [["K", "6c", 0, 0, 0.1369], ["K", "6c", 0, 0, 0.2978], ["P", "6c", 0, 0, 0.4455]]}}, "notes_on_the_results": {"notes": ["With a gap as narrow as this crystal's, r²SCAN+rVV10 can put the wrong valley lowest, as it does in Ge.", "The strongest bonds, judged by their lengths, form a three-dimensional network, which would be layers without the K–P bonds of 3.55 Å or more.", "No moments survive from a start with parallel spins.", "The band gap is indirect, from Γ to the zone-boundary point k = (0, 0, 1.5). The least direct gap lies at the zone-boundary point k = (0, 0, 1.5). Here k is in the reciprocal axes of the conventional cell.", "In r²SCAN+rVV10, a gap as narrow as this crystal's is often half the real one, or less."], "on_the_method": {"known_error": "On compounds with a large volume per atom in our tests, it missed measured formation enthalpies by 0.06 eV per atom and volumes by 1.7% on average. Its competing phases and elements may have used any of our builds. Put on one zero, their energies agreed within 0.13 meV per atom in nine of ten, but about one magnetic run in fifty ended in another state."}}, "run_times": {"relaxation_and_ground_state": ["The learned potential PET-MAD, first guess at the structure, which DFT may not use (6 atoms): 14 s on 4 vCPUs (AMD EPYC).", "r²SCAN+rVV10 single point, 2 runs (6 atoms): 6 s (245 k-points) and 10 s (4×4×4 k-mesh, spin-polarised) on 4 vCPUs (Intel Xeon).", "r²SCAN+rVV10 relaxation (6 atoms, 108 k-points, 6 steps): 10 s on 4 vCPUs (Intel Xeon).", "r²SCAN+rVV10 single point with band energies, 2 runs (6 atoms, 196 k-points): 8 s (bands at 14 k-points) and 12 s (bands at 91 k-points) on 4 vCPUs (Intel Xeon).", "Together these used 4.0 vCPU-minutes."]}}